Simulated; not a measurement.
{"series": "interstitial H in a stack of orthorhombic Hf₀.₅Zr₀.₅O₂(100) on amorphous Al₂O₃, by its depth at interface 2, orthorhombic Hf₀.₅Zr₀.₅O₂(100) over amorphous Al₂O₃", "what_changes": "its depth, and with it the local bonds and strain, and the potential of any built-in field, which in a glass is an accident of this small cell", "about": "These values are gathered from the members' own records, and the series may have further members that aren't given here. A pair of members is compared in the methods that have both. The methods disagree on it if two put it in opposite orders, each by more than any stated margin, and it's otherwise too close to tell if one is within that margin. Signs are counted likewise. A percentage is null where the mean size is within the margin. Agreement between methods doesn't show that they're right.", "quantities": [{"quantity": "the formation energy of charge +1, in eV, with atoms exchanged with their elements and the Fermi level at the valence edge of orthorhombic Hf₀.₅Zr₀.₅O₂", "methods_and_checks": ["Plane-wave PAW DFT, with waves that fade out about a cutoff of 510 eV and end at 561, the one k-point (¼, ¼, ¼) and 0.01 eV of Gaussian smearing. The meta-GGA r²SCAN and the screened hybrid HSE06 each relaxed all the atoms, at a fixed lattice. Each cell is a periodic stack of 200 to 350 atoms or so, and a charge's images are corrected for in a model of layered dielectrics. Each charge has the lowest form that a search found near that site with the charge kept at the defect. Where a level lies outside the stack's gap, one of its charges is only metastable, and may lie several eV over a form that gives its carrier to the bands. A layer's band edges are calculated apart, in the same functional on a k-mesh, and lined up by the potential at its inner atoms. They are the bulk material's, and lack a thin layer's confinement, though a monolayer's are those of the lone sheet. A crystal's have r²SCAN's shift from spin–orbit coupling, which nothing else has, and a glass's lie in the tails of its bands. Against 10 measured levels of dangling bonds at Si and SiC under SiO₂, HSE06 was 0.58 eV off on average (28% of the gap). That failed our check, as it did no better between like cases than predicting no change. On Si its +1/0 levels were on average 0.31 eV too low (28%), and its 0/−1 levels 0.13 eV too high (12%). On SiC those of a C adatom over a second-layer C, which may not be the measured centre, were 2.01 eV too high (62%). Against 46 measured levels of main-group defects in bulk crystals, placed in the middle of such stacks' channels, HSE06 gave a value for 43, and was 0.13 eV off on average (7% of the gap). That missed our marks, but beat predicting no change between like cases. Against 24 measured levels of transition metals placed likewise, HSE06 was 0.18 eV off on average (13% of the gap). That passed our check. Against 9 measured levels in insulators, which are less surely assigned, HSE06 gave a value for 7, and was 0.54 eV off on average (8% of the insulator's calculated gap), mostly too low. That missed our marks, but beat predicting no change between like cases. Against 36 measured valence offsets at insulators, HSE06 was 0.73 eV off on average (36% of their size), mostly too low. That missed our marks, but beat predicting no change between like cases. HSE06's isotropic hyperfine couplings were a median of 22% from 9 measured ones. That missed our marks, but beat predicting no change between like cases."], "members": [{"member": "5.5 Å into the amorphous Al₂O₃ from interface 1, orthorhombic Hf₀.₅Zr₀.₅O₂(100) under amorphous Al₂O₃ (started beside O226)", "HSE06": -2.98, "HISS": -3.6, "r²SCAN": -2.13}, {"member": "2.5 Å into the amorphous Al₂O₃ from interface 2, orthorhombic Hf₀.₅Zr₀.₅O₂(100) over amorphous Al₂O₃ (started beside O259)", "HSE06": -3.3, "HISS": -3.91, "r²SCAN": -2.49}, {"member": "1.5 Å into the amorphous Al₂O₃ from interface 2, orthorhombic Hf₀.₅Zr₀.₅O₂(100) over amorphous Al₂O₃ (started beside O148)", "HSE06": -3.36, "HISS": -4.0, "r²SCAN": -2.49}, {"member": "1.1 Å into the orthorhombic Hf₀.₅Zr₀.₅O₂ from interface 2, orthorhombic Hf₀.₅Zr₀.₅O₂(100) over amorphous Al₂O₃ (started beside O142)", "note": "In HSE06's charge 0 the H is no atom or hydride, but still a proton on an anion, and each electron beyond charge +1 lies on the stack's own atoms beside it.", "HSE06": -2.94, "HISS": -3.59, "r²SCAN": -2.11}, {"member": "1.1 Å into the orthorhombic Hf₀.₅Zr₀.₅O₂ from interface 2, orthorhombic Hf₀.₅Zr₀.₅O₂(100) over amorphous Al₂O₃ (started beside O246)", "note": "In HSE06's charge 0 the H is no atom or hydride, but still a proton on an anion, and each electron beyond charge +1 lies on the stack's own atoms beside it.", "HSE06": -2.94, "HISS": -3.59, "r²SCAN": -2.11}, {"member": "1.4 Å into the orthorhombic Hf₀.₅Zr₀.₅O₂ from interface 2, orthorhombic Hf₀.₅Zr₀.₅O₂(100) over amorphous Al₂O₃ (started beside O121)", "note": "In HSE06's charge 0 the H is no atom or hydride, but still a proton on an anion, and each electron beyond charge +1 lies on the stack's own atoms beside it.", "HSE06": -2.74, "HISS": -3.38, "r²SCAN": -1.89}, {"member": "6.4 Å into the orthorhombic Hf₀.₅Zr₀.₅O₂ from interface 2, orthorhombic Hf₀.₅Zr₀.₅O₂(100) over amorphous Al₂O₃ (started beside O59)", "note": "In HSE06's charge 0 the H is no atom or hydride, but still a proton on an anion, and each electron beyond charge +1 lies on the stack's own atoms beside it.", "HSE06": -2.63, "HISS": -3.25, "r²SCAN": -1.81}], "agreement": {"margin": 0.05, "all methods": {"on_each_member's_sign": {"agree": 7, "disagree": 0}, "on_each_pair's_order": {"agree": 17, "disagree": 0, "too_close_to_tell": 4}}, "HISS against HSE06": {"on_each_member's_sign": {"agree": 7, "disagree": 0}, "on_each_pair's_order": {"agree": 18, "disagree": 0, "too_close_to_tell": 3}, "mean_difference": -0.633, "mean_absolute_difference_as_percent_of_the_mean_size": 21.2, "mean_absolute_difference_in_changes_between_members_as_percent_of_their_mean_size": 6.0}, "r²SCAN against HSE06": {"on_each_member's_sign": {"agree": 7, "disagree": 0}, "on_each_pair's_order": {"agree": 17, "disagree": 0, "too_close_to_tell": 4}, "mean_difference": 0.837, "mean_absolute_difference_as_percent_of_the_mean_size": 28.1, "mean_absolute_difference_in_changes_between_members_as_percent_of_their_mean_size": 7.8}}}, {"quantity": "the level +1/0, in eV over the valence edge of orthorhombic Hf₀.₅Zr₀.₅O₂", "methods_and_checks": ["Plane-wave PAW DFT, with waves that fade out about a cutoff of 510 eV and end at 561, the one k-point (¼, ¼, ¼) and 0.01 eV of Gaussian smearing. The meta-GGA r²SCAN and the screened hybrid HSE06 each relaxed all the atoms, at a fixed lattice. Each cell is a periodic stack of 200 to 350 atoms or so, and a charge's images are corrected for in a model of layered dielectrics. Each charge has the lowest form that a search found near that site with the charge kept at the defect. Where a level lies outside the stack's gap, one of its charges is only metastable, and may lie several eV over a form that gives its carrier to the bands. A layer's band edges are calculated apart, in the same functional on a k-mesh, and lined up by the potential at its inner atoms. They are the bulk material's, and lack a thin layer's confinement, though a monolayer's are those of the lone sheet. A crystal's have r²SCAN's shift from spin–orbit coupling, which nothing else has, and a glass's lie in the tails of its bands. Against 10 measured levels of dangling bonds at Si and SiC under SiO₂, HSE06 was 0.58 eV off on average (28% of the gap). That failed our check, as it did no better between like cases than predicting no change. On Si its +1/0 levels were on average 0.31 eV too low (28%), and its 0/−1 levels 0.13 eV too high (12%). On SiC those of a C adatom over a second-layer C, which may not be the measured centre, were 2.01 eV too high (62%). Against 46 measured levels of main-group defects in bulk crystals, placed in the middle of such stacks' channels, HSE06 gave a value for 43, and was 0.13 eV off on average (7% of the gap). That missed our marks, but beat predicting no change between like cases. Against 24 measured levels of transition metals placed likewise, HSE06 was 0.18 eV off on average (13% of the gap). That passed our check. Against 9 measured levels in insulators, which are less surely assigned, HSE06 gave a value for 7, and was 0.54 eV off on average (8% of the insulator's calculated gap), mostly too low. That missed our marks, but beat predicting no change between like cases. Against 36 measured valence offsets at insulators, HSE06 was 0.73 eV off on average (36% of their size), mostly too low. That missed our marks, but beat predicting no change between like cases. HSE06's isotropic hyperfine couplings were a median of 22% from 9 measured ones. That missed our marks, but beat predicting no change between like cases."], "members": [{"member": "in charge +1, 5.5 Å into the amorphous Al₂O₃ from interface 1, orthorhombic Hf₀.₅Zr₀.₅O₂(100) under amorphous Al₂O₃; in charge 0, 5.4 Å into the amorphous Al₂O₃ from interface 2, orthorhombic Hf₀.₅Zr₀.₅O₂(100) over amorphous Al₂O₃ (started beside O226)", "note": "In HSE06 these two charges are never the lowest together.", "HSE06": 5.62, "HISS": 6.26, "TASK": 5.28, "r²SCAN": 4.64}, {"member": "in charge +1, 2.5 Å into the amorphous Al₂O₃ from interface 2, orthorhombic Hf₀.₅Zr₀.₅O₂(100) over amorphous Al₂O₃; in charge 0, 2.1 Å into the amorphous Al₂O₃ from interface 2, orthorhombic Hf₀.₅Zr₀.₅O₂(100) over amorphous Al₂O₃ (started beside O259)", "note": "In HSE06 these two charges are never the lowest together.", "HSE06": 5.74, "HISS": 6.4, "TASK": 5.42, "r²SCAN": 4.77}, {"member": "in charge +1, 1.5 Å into the amorphous Al₂O₃ from interface 2, orthorhombic Hf₀.₅Zr₀.₅O₂(100) over amorphous Al₂O₃; in charge 0, 2.5 Å into the amorphous Al₂O₃ from interface 2, orthorhombic Hf₀.₅Zr₀.₅O₂(100) over amorphous Al₂O₃ (started beside O148)", "note": "In HSE06 these two charges are never the lowest together.", "HSE06": 6.07, "HISS": 6.79, "TASK": 5.67, "r²SCAN": 5.08}, {"member": "in charge +1, 1.1 Å into the orthorhombic Hf₀.₅Zr₀.₅O₂ from interface 2, orthorhombic Hf₀.₅Zr₀.₅O₂(100) over amorphous Al₂O₃; in charge 0, 0.2 Å into the orthorhombic Hf₀.₅Zr₀.₅O₂ from interface 2, orthorhombic Hf₀.₅Zr₀.₅O₂(100) over amorphous Al₂O₃ (started beside O142)", "note": "In HSE06 these two charges are never the lowest together. In HSE06's charge 0 the H is no atom or hydride, but still a proton on an anion, and each electron beyond charge +1 lies on the stack's own atoms beside it.", "HSE06": 5.05, "HISS": 5.71, "TASK": 4.72, "r²SCAN": 4.2}, {"member": "in charge +1, 1.1 Å into the orthorhombic Hf₀.₅Zr₀.₅O₂ from interface 2, orthorhombic Hf₀.₅Zr₀.₅O₂(100) over amorphous Al₂O₃; in charge 0, 0.2 Å into the orthorhombic Hf₀.₅Zr₀.₅O₂ from interface 2, orthorhombic Hf₀.₅Zr₀.₅O₂(100) over amorphous Al₂O₃ (started beside O246)", "note": "In HSE06 these two charges are never the lowest together. In HSE06's charge 0 the H is no atom or hydride, but still a proton on an anion, and each electron beyond charge +1 lies on the stack's own atoms beside it.", "HSE06": 5.05, "HISS": 5.71, "TASK": 4.72, "r²SCAN": 4.2}, {"member": "in charge +1, 1.4 Å into the orthorhombic Hf₀.₅Zr₀.₅O₂ from interface 2, orthorhombic Hf₀.₅Zr₀.₅O₂(100) over amorphous Al₂O₃; in charge 0, 0.9 Å into the orthorhombic Hf₀.₅Zr₀.₅O₂ from interface 2, orthorhombic Hf₀.₅Zr₀.₅O₂(100) over amorphous Al₂O₃ (started beside O121)", "note": "In HSE06 these two charges are never the lowest together. In HSE06's charge 0 the H is no atom or hydride, but still a proton on an anion, and each electron beyond charge +1 lies on the stack's own atoms beside it.", "HSE06": 4.99, "HISS": 5.7, "TASK": 4.82, "r²SCAN": 4.2}, {"member": "in charge +1, 6.4 Å into the orthorhombic Hf₀.₅Zr₀.₅O₂ from interface 2, orthorhombic Hf₀.₅Zr₀.₅O₂(100) over amorphous Al₂O₃; in charge 0, 6.4 Å into the orthorhombic Hf₀.₅Zr₀.₅O₂ from interface 1, orthorhombic Hf₀.₅Zr₀.₅O₂(100) under amorphous Al₂O₃ (started beside O59)", "note": "In HSE06 these two charges are never the lowest together. In HSE06's charge 0 the H is no atom or hydride, but still a proton on an anion, and each electron beyond charge +1 lies on the stack's own atoms beside it.", "HSE06": 5.15, "HISS": 5.93, "TASK": 4.83, "r²SCAN": 4.29}], "agreement": {"margin": 0.05, "HISS against HSE06": {"on_each_member's_sign": {"agree": 7, "disagree": 0}, "on_each_pair's_order": {"agree": 18, "disagree": 0, "too_close_to_tell": 3}, "mean_difference": 0.69, "mean_absolute_difference_as_percent_of_the_mean_size": 12.8, "mean_absolute_difference_in_changes_between_members_as_percent_of_their_mean_size": 11.4}, "TASK against HSE06": {"on_each_member's_sign": {"agree": 7, "disagree": 0}, "on_each_pair's_order": {"agree": 17, "disagree": 2, "too_close_to_tell": 2}, "mean_difference": -0.316, "mean_absolute_difference_as_percent_of_the_mean_size": 5.9, "mean_absolute_difference_in_changes_between_members_as_percent_of_their_mean_size": 14.3}, "r²SCAN against HSE06": {"on_each_member's_sign": {"agree": 7, "disagree": 0}, "on_each_pair's_order": {"agree": 18, "disagree": 0, "too_close_to_tell": 3}, "mean_difference": -0.899, "mean_absolute_difference_as_percent_of_the_mean_size": 16.7, "mean_absolute_difference_in_changes_between_members_as_percent_of_their_mean_size": 18.9}}}, {"quantity": "the formation energy of charge 0, in eV, with atoms exchanged with their elements", "methods_and_checks": ["Plane-wave PAW DFT, with waves that fade out about a cutoff of 510 eV and end at 561, the one k-point (¼, ¼, ¼) and 0.01 eV of Gaussian smearing. The meta-GGA r²SCAN and the screened hybrid HSE06 each relaxed all the atoms, at a fixed lattice. Each cell is a periodic stack of 200 to 350 atoms or so, and a charge's images are corrected for in a model of layered dielectrics. Each charge has the lowest form that a search found near that site with the charge kept at the defect. Where a level lies outside the stack's gap, one of its charges is only metastable, and may lie several eV over a form that gives its carrier to the bands. A layer's band edges are calculated apart, in the same functional on a k-mesh, and lined up by the potential at its inner atoms. They are the bulk material's, and lack a thin layer's confinement, though a monolayer's are those of the lone sheet. A crystal's have r²SCAN's shift from spin–orbit coupling, which nothing else has, and a glass's lie in the tails of its bands. Against 10 measured levels of dangling bonds at Si and SiC under SiO₂, HSE06 was 0.58 eV off on average (28% of the gap). That failed our check, as it did no better between like cases than predicting no change. On Si its +1/0 levels were on average 0.31 eV too low (28%), and its 0/−1 levels 0.13 eV too high (12%). On SiC those of a C adatom over a second-layer C, which may not be the measured centre, were 2.01 eV too high (62%). Against 46 measured levels of main-group defects in bulk crystals, placed in the middle of such stacks' channels, HSE06 gave a value for 43, and was 0.13 eV off on average (7% of the gap). That missed our marks, but beat predicting no change between like cases. Against 24 measured levels of transition metals placed likewise, HSE06 was 0.18 eV off on average (13% of the gap). That passed our check. Against 9 measured levels in insulators, which are less surely assigned, HSE06 gave a value for 7, and was 0.54 eV off on average (8% of the insulator's calculated gap), mostly too low. That missed our marks, but beat predicting no change between like cases. Against 36 measured valence offsets at insulators, HSE06 was 0.73 eV off on average (36% of their size), mostly too low. That missed our marks, but beat predicting no change between like cases. HSE06's isotropic hyperfine couplings were a median of 22% from 9 measured ones. That missed our marks, but beat predicting no change between like cases."], "members": [{"member": "5.4 Å into the amorphous Al₂O₃ from interface 2, orthorhombic Hf₀.₅Zr₀.₅O₂(100) over amorphous Al₂O₃ (started beside O226)", "HSE06": 2.64, "HISS": 2.67, "r²SCAN": 2.51}, {"member": "2.5 Å into the amorphous Al₂O₃ from interface 2, orthorhombic Hf₀.₅Zr₀.₅O₂(100) over amorphous Al₂O₃ (started beside O148)", "HSE06": 2.71, "HISS": 2.79, "r²SCAN": 2.6}, {"member": "2.1 Å into the amorphous Al₂O₃ from interface 2, orthorhombic Hf₀.₅Zr₀.₅O₂(100) over amorphous Al₂O₃ (started beside O259)", "HSE06": 2.44, "HISS": 2.49, "r²SCAN": 2.28}, {"member": "0.2 Å into the orthorhombic Hf₀.₅Zr₀.₅O₂ from interface 2, orthorhombic Hf₀.₅Zr₀.₅O₂(100) over amorphous Al₂O₃ (started beside O142)", "note": "In HSE06's charge 0 the H is no atom or hydride, but still a proton on an anion, and each electron beyond charge +1 lies on the stack's own atoms beside it.", "HSE06": 2.11, "HISS": 2.11, "r²SCAN": 2.09}, {"member": "0.2 Å into the orthorhombic Hf₀.₅Zr₀.₅O₂ from interface 2, orthorhombic Hf₀.₅Zr₀.₅O₂(100) over amorphous Al₂O₃ (started beside O246)", "note": "In HSE06's charge 0 the H is no atom or hydride, but still a proton on an anion, and each electron beyond charge +1 lies on the stack's own atoms beside it.", "HSE06": 2.11, "HISS": 2.11, "r²SCAN": 2.09}, {"member": "0.9 Å into the orthorhombic Hf₀.₅Zr₀.₅O₂ from interface 2, orthorhombic Hf₀.₅Zr₀.₅O₂(100) over amorphous Al₂O₃ (started beside O121)", "note": "In HSE06's charge 0 the H is no atom or hydride, but still a proton on an anion, and each electron beyond charge +1 lies on the stack's own atoms beside it.", "HSE06": 2.26, "HISS": 2.33, "r²SCAN": 2.3}, {"member": "6.4 Å into the orthorhombic Hf₀.₅Zr₀.₅O₂ from interface 1, orthorhombic Hf₀.₅Zr₀.₅O₂(100) under amorphous Al₂O₃ (started beside O59)", "note": "In HSE06's charge 0 the H is no atom or hydride, but still a proton on an anion, and each electron beyond charge +1 lies on the stack's own atoms beside it.", "HSE06": 2.51, "HISS": 2.68, "r²SCAN": 2.48}], "agreement": {"margin": 0.05, "all methods": {"on_each_member's_sign": {"agree": 7, "disagree": 0}, "on_each_pair's_order": {"agree": 18, "disagree": 0, "too_close_to_tell": 3}}, "HISS against HSE06": {"on_each_member's_sign": {"agree": 7, "disagree": 0}, "on_each_pair's_order": {"agree": 19, "disagree": 0, "too_close_to_tell": 2}, "mean_difference": 0.0571, "mean_absolute_difference_as_percent_of_the_mean_size": 2.4, "mean_absolute_difference_in_changes_between_members_as_percent_of_their_mean_size": 22.8}, "r²SCAN against HSE06": {"on_each_member's_sign": {"agree": 7, "disagree": 0}, "on_each_pair's_order": {"agree": 18, "disagree": 0, "too_close_to_tell": 3}, "mean_difference": -0.0614, "mean_absolute_difference_as_percent_of_the_mean_size": 3.0, "mean_absolute_difference_in_changes_between_members_as_percent_of_their_mean_size": 29.3}}}, {"quantity": "the level +1/−1, in eV over the valence edge of orthorhombic Hf₀.₅Zr₀.₅O₂", "methods_and_checks": ["Plane-wave PAW DFT, with waves that fade out about a cutoff of 510 eV and end at 561, the one k-point (¼, ¼, ¼) and 0.01 eV of Gaussian smearing. The meta-GGA r²SCAN and the screened hybrid HSE06 each relaxed all the atoms, at a fixed lattice. Each cell is a periodic stack of 200 to 350 atoms or so, and a charge's images are corrected for in a model of layered dielectrics. Each charge has the lowest form that a search found near that site with the charge kept at the defect. Where a level lies outside the stack's gap, one of its charges is only metastable, and may lie several eV over a form that gives its carrier to the bands. A layer's band edges are calculated apart, in the same functional on a k-mesh, and lined up by the potential at its inner atoms. They are the bulk material's, and lack a thin layer's confinement, though a monolayer's are those of the lone sheet. A crystal's have r²SCAN's shift from spin–orbit coupling, which nothing else has, and a glass's lie in the tails of its bands. Against 10 measured levels of dangling bonds at Si and SiC under SiO₂, HSE06 was 0.58 eV off on average (28% of the gap). That failed our check, as it did no better between like cases than predicting no change. On Si its +1/0 levels were on average 0.31 eV too low (28%), and its 0/−1 levels 0.13 eV too high (12%). On SiC those of a C adatom over a second-layer C, which may not be the measured centre, were 2.01 eV too high (62%). Against 46 measured levels of main-group defects in bulk crystals, placed in the middle of such stacks' channels, HSE06 gave a value for 43, and was 0.13 eV off on average (7% of the gap). That missed our marks, but beat predicting no change between like cases. Against 24 measured levels of transition metals placed likewise, HSE06 was 0.18 eV off on average (13% of the gap). That passed our check. Against 9 measured levels in insulators, which are less surely assigned, HSE06 gave a value for 7, and was 0.54 eV off on average (8% of the insulator's calculated gap), mostly too low. That missed our marks, but beat predicting no change between like cases. Against 36 measured valence offsets at insulators, HSE06 was 0.73 eV off on average (36% of their size), mostly too low. That missed our marks, but beat predicting no change between like cases. HSE06's isotropic hyperfine couplings were a median of 22% from 9 measured ones. That missed our marks, but beat predicting no change between like cases."], "members": [{"member": "in charge +1, 5.5 Å into the amorphous Al₂O₃ from interface 1, orthorhombic Hf₀.₅Zr₀.₅O₂(100) under amorphous Al₂O₃; in charge −1, 4.2 Å into the amorphous Al₂O₃ from interface 2, orthorhombic Hf₀.₅Zr₀.₅O₂(100) over amorphous Al₂O₃ (started beside O226)", "HSE06": 3.95, "HISS": 4.56, "TASK": 3.49, "r²SCAN": 3.12}, {"member": "in charge +1, 2.5 Å into the amorphous Al₂O₃ from interface 2, orthorhombic Hf₀.₅Zr₀.₅O₂(100) over amorphous Al₂O₃; in charge −1, 1.6 Å into the amorphous Al₂O₃ from interface 2, orthorhombic Hf₀.₅Zr₀.₅O₂(100) over amorphous Al₂O₃ (started beside O259)", "HSE06": 3.95, "HISS": 4.6, "TASK": 3.39, "r²SCAN": 3.12}, {"member": "in charge +1, 1.5 Å into the amorphous Al₂O₃ from interface 2, orthorhombic Hf₀.₅Zr₀.₅O₂(100) over amorphous Al₂O₃; in charge −1, 2.3 Å into the amorphous Al₂O₃ from interface 2, orthorhombic Hf₀.₅Zr₀.₅O₂(100) over amorphous Al₂O₃ (started beside O148)", "HSE06": 3.94, "HISS": 4.59, "TASK": 3.22, "r²SCAN": 3.08}, {"member": "in charge +1, 1.1 Å into the orthorhombic Hf₀.₅Zr₀.₅O₂ from interface 2, orthorhombic Hf₀.₅Zr₀.₅O₂(100) over amorphous Al₂O₃; in charge −1, 1.6 Å into the amorphous Al₂O₃ from interface 2, orthorhombic Hf₀.₅Zr₀.₅O₂(100) over amorphous Al₂O₃ (started beside O142)", "note": "In HSE06's charge 0 the H is no atom or hydride, but still a proton on an anion, and each electron beyond charge +1 lies on the stack's own atoms beside it.", "HSE06": 3.77, "HISS": 4.44, "TASK": 3.11, "r²SCAN": 2.93}, {"member": "in charge +1, 1.1 Å into the orthorhombic Hf₀.₅Zr₀.₅O₂ from interface 2, orthorhombic Hf₀.₅Zr₀.₅O₂(100) over amorphous Al₂O₃; in charge −1, 1.6 Å into the amorphous Al₂O₃ from interface 2, orthorhombic Hf₀.₅Zr₀.₅O₂(100) over amorphous Al₂O₃ (started beside O246)", "note": "In HSE06's charge 0 the H is no atom or hydride, but still a proton on an anion, and each electron beyond charge +1 lies on the stack's own atoms beside it.", "HSE06": 3.77, "HISS": 4.44, "TASK": 3.11, "r²SCAN": 2.93}, {"member": "in charge +1, 1.4 Å into the orthorhombic Hf₀.₅Zr₀.₅O₂ from interface 2, orthorhombic Hf₀.₅Zr₀.₅O₂(100) over amorphous Al₂O₃; in charge −1, 0.3 Å into the orthorhombic Hf₀.₅Zr₀.₅O₂ from interface 2, orthorhombic Hf₀.₅Zr₀.₅O₂(100) over amorphous Al₂O₃ (started beside O121)", "note": "In HSE06's charge 0 the H is no atom or hydride, but still a proton on an anion, and each electron beyond charge +1 lies on the stack's own atoms beside it.", "HSE06": 3.73, "HISS": 4.38, "TASK": 2.97, "r²SCAN": 2.86}, {"member": "in charge +1, 6.4 Å into the orthorhombic Hf₀.₅Zr₀.₅O₂ from interface 2, orthorhombic Hf₀.₅Zr₀.₅O₂(100) over amorphous Al₂O₃; in charge −1, 6.2 Å into the orthorhombic Hf₀.₅Zr₀.₅O₂ from interface 1, orthorhombic Hf₀.₅Zr₀.₅O₂(100) under amorphous Al₂O₃ (started beside O59)", "note": "In HSE06's charge 0 the H is no atom or hydride, but still a proton on an anion, and each electron beyond charge +1 lies on the stack's own atoms beside it.", "HSE06": 3.88, "HISS": 4.54, "TASK": 3.38, "r²SCAN": 3.07}], "agreement": {"margin": 0.05, "HISS against HSE06": {"on_each_member's_sign": {"agree": 7, "disagree": 0}, "on_each_pair's_order": {"agree": 13, "disagree": 0, "too_close_to_tell": 8}, "mean_difference": 0.651, "mean_absolute_difference_as_percent_of_the_mean_size": 16.9, "mean_absolute_difference_in_changes_between_members_as_percent_of_their_mean_size": 19.3}, "TASK against HSE06": {"on_each_member's_sign": {"agree": 7, "disagree": 0}, "on_each_pair's_order": {"agree": 13, "disagree": 1, "too_close_to_tell": 7}, "mean_difference": -0.617, "mean_absolute_difference_as_percent_of_the_mean_size": 16.0, "mean_absolute_difference_in_changes_between_members_as_percent_of_their_mean_size": 121.0}, "r²SCAN against HSE06": {"on_each_member's_sign": {"agree": 7, "disagree": 0}, "on_each_pair's_order": {"agree": 12, "disagree": 0, "too_close_to_tell": 9}, "mean_difference": -0.84, "mean_absolute_difference_as_percent_of_the_mean_size": 21.8, "mean_absolute_difference_in_changes_between_members_as_percent_of_their_mean_size": 21.0}}}, {"quantity": "the level 0/−1, in eV over the valence edge of orthorhombic Hf₀.₅Zr₀.₅O₂", "methods_and_checks": ["Plane-wave PAW DFT, with waves that fade out about a cutoff of 510 eV and end at 561, the one k-point (¼, ¼, ¼) and 0.01 eV of Gaussian smearing. The meta-GGA r²SCAN and the screened hybrid HSE06 each relaxed all the atoms, at a fixed lattice. Each cell is a periodic stack of 200 to 350 atoms or so, and a charge's images are corrected for in a model of layered dielectrics. Each charge has the lowest form that a search found near that site with the charge kept at the defect. Where a level lies outside the stack's gap, one of its charges is only metastable, and may lie several eV over a form that gives its carrier to the bands. A layer's band edges are calculated apart, in the same functional on a k-mesh, and lined up by the potential at its inner atoms. They are the bulk material's, and lack a thin layer's confinement, though a monolayer's are those of the lone sheet. A crystal's have r²SCAN's shift from spin–orbit coupling, which nothing else has, and a glass's lie in the tails of its bands. Against 10 measured levels of dangling bonds at Si and SiC under SiO₂, HSE06 was 0.58 eV off on average (28% of the gap). That failed our check, as it did no better between like cases than predicting no change. On Si its +1/0 levels were on average 0.31 eV too low (28%), and its 0/−1 levels 0.13 eV too high (12%). On SiC those of a C adatom over a second-layer C, which may not be the measured centre, were 2.01 eV too high (62%). Against 46 measured levels of main-group defects in bulk crystals, placed in the middle of such stacks' channels, HSE06 gave a value for 43, and was 0.13 eV off on average (7% of the gap). That missed our marks, but beat predicting no change between like cases. Against 24 measured levels of transition metals placed likewise, HSE06 was 0.18 eV off on average (13% of the gap). That passed our check. Against 9 measured levels in insulators, which are less surely assigned, HSE06 gave a value for 7, and was 0.54 eV off on average (8% of the insulator's calculated gap), mostly too low. That missed our marks, but beat predicting no change between like cases. Against 36 measured valence offsets at insulators, HSE06 was 0.73 eV off on average (36% of their size), mostly too low. That missed our marks, but beat predicting no change between like cases. HSE06's isotropic hyperfine couplings were a median of 22% from 9 measured ones. That missed our marks, but beat predicting no change between like cases."], "members": [{"member": "in charge 0, 5.4 Å into the amorphous Al₂O₃ from interface 2, orthorhombic Hf₀.₅Zr₀.₅O₂(100) over amorphous Al₂O₃; in charge −1, 4.2 Å into the amorphous Al₂O₃ from interface 2, orthorhombic Hf₀.₅Zr₀.₅O₂(100) over amorphous Al₂O₃ (started beside O226)", "note": "In HSE06 these two charges are never the lowest together.", "HSE06": 2.28, "HISS": 2.85, "TASK": 1.71, "r²SCAN": 1.61}, {"member": "in charge 0, 2.5 Å into the amorphous Al₂O₃ from interface 2, orthorhombic Hf₀.₅Zr₀.₅O₂(100) over amorphous Al₂O₃; in charge −1, 2.3 Å into the amorphous Al₂O₃ from interface 2, orthorhombic Hf₀.₅Zr₀.₅O₂(100) over amorphous Al₂O₃ (started beside O148)", "note": "In HSE06 these two charges are never the lowest together.", "HSE06": 1.82, "HISS": 2.4, "TASK": 0.77, "r²SCAN": 1.07}, {"member": "in charge 0, 2.1 Å into the amorphous Al₂O₃ from interface 2, orthorhombic Hf₀.₅Zr₀.₅O₂(100) over amorphous Al₂O₃; in charge −1, 1.6 Å into the amorphous Al₂O₃ from interface 2, orthorhombic Hf₀.₅Zr₀.₅O₂(100) over amorphous Al₂O₃ (started beside O259)", "note": "In HSE06 these two charges are never the lowest together.", "HSE06": 2.16, "HISS": 2.79, "TASK": 1.36, "r²SCAN": 1.46}, {"member": "in charge 0, 0.2 Å into the orthorhombic Hf₀.₅Zr₀.₅O₂ from interface 2, orthorhombic Hf₀.₅Zr₀.₅O₂(100) over amorphous Al₂O₃; in charge −1, 1.6 Å into the amorphous Al₂O₃ from interface 2, orthorhombic Hf₀.₅Zr₀.₅O₂(100) over amorphous Al₂O₃ (started beside O142)", "note": "In HSE06 these two charges are never the lowest together. In HSE06's charge 0 the H is no atom or hydride, but still a proton on an anion, and each electron beyond charge +1 lies on the stack's own atoms beside it.", "HSE06": 2.5, "HISS": 3.17, "TASK": 1.5, "r²SCAN": 1.66}, {"member": "in charge 0, 0.2 Å into the orthorhombic Hf₀.₅Zr₀.₅O₂ from interface 2, orthorhombic Hf₀.₅Zr₀.₅O₂(100) over amorphous Al₂O₃; in charge −1, 1.6 Å into the amorphous Al₂O₃ from interface 2, orthorhombic Hf₀.₅Zr₀.₅O₂(100) over amorphous Al₂O₃ (started beside O246)", "note": "In HSE06 these two charges are never the lowest together. In HSE06's charge 0 the H is no atom or hydride, but still a proton on an anion, and each electron beyond charge +1 lies on the stack's own atoms beside it.", "HSE06": 2.5, "HISS": 3.17, "TASK": 1.49, "r²SCAN": 1.66}, {"member": "in charge 0, 0.9 Å into the orthorhombic Hf₀.₅Zr₀.₅O₂ from interface 2, orthorhombic Hf₀.₅Zr₀.₅O₂(100) over amorphous Al₂O₃; in charge −1, 0.3 Å into the orthorhombic Hf₀.₅Zr₀.₅O₂ from interface 2, orthorhombic Hf₀.₅Zr₀.₅O₂(100) over amorphous Al₂O₃ (started beside O121)", "note": "In HSE06 these two charges are never the lowest together. In HSE06's charge 0 the H is no atom or hydride, but still a proton on an anion, and each electron beyond charge +1 lies on the stack's own atoms beside it.", "HSE06": 2.47, "HISS": 3.06, "TASK": 1.11, "r²SCAN": 1.53}, {"member": "in charge 0, 6.4 Å into the orthorhombic Hf₀.₅Zr₀.₅O₂ from interface 1, orthorhombic Hf₀.₅Zr₀.₅O₂(100) under amorphous Al₂O₃; in charge −1, 6.2 Å into the orthorhombic Hf₀.₅Zr₀.₅O₂ from interface 1, orthorhombic Hf₀.₅Zr₀.₅O₂(100) under amorphous Al₂O₃ (started beside O59)", "note": "In HSE06 these two charges are never the lowest together. In HSE06's charge 0 the H is no atom or hydride, but still a proton on an anion, and each electron beyond charge +1 lies on the stack's own atoms beside it.", "HSE06": 2.62, "HISS": 3.15, "TASK": 1.93, "r²SCAN": 1.85}], "agreement": {"margin": 0.05, "HISS against HSE06": {"on_each_member's_sign": {"agree": 7, "disagree": 0}, "on_each_pair's_order": {"agree": 16, "disagree": 0, "too_close_to_tell": 5}, "mean_difference": 0.606, "mean_absolute_difference_as_percent_of_the_mean_size": 25.9, "mean_absolute_difference_in_changes_between_members_as_percent_of_their_mean_size": 20.3}, "TASK against HSE06": {"on_each_member's_sign": {"agree": 7, "disagree": 0}, "on_each_pair's_order": {"agree": 14, "disagree": 4, "too_close_to_tell": 3}, "mean_difference": -0.926, "mean_absolute_difference_as_percent_of_the_mean_size": 39.6, "mean_absolute_difference_in_changes_between_members_as_percent_of_their_mean_size": 100.0}, "r²SCAN against HSE06": {"on_each_member's_sign": {"agree": 7, "disagree": 0}, "on_each_pair's_order": {"agree": 15, "disagree": 1, "too_close_to_tell": 5}, "mean_difference": -0.787, "mean_absolute_difference_as_percent_of_the_mean_size": 33.7, "mean_absolute_difference_in_changes_between_members_as_percent_of_their_mean_size": 35.8}}}, {"quantity": "the formation energy of charge −1, in eV, with atoms exchanged with their elements and the Fermi level at the valence edge of orthorhombic Hf₀.₅Zr₀.₅O₂", "methods_and_checks": ["Plane-wave PAW DFT, with waves that fade out about a cutoff of 510 eV and end at 561, the one k-point (¼, ¼, ¼) and 0.01 eV of Gaussian smearing. The meta-GGA r²SCAN and the screened hybrid HSE06 each relaxed all the atoms, at a fixed lattice. Each cell is a periodic stack of 200 to 350 atoms or so, and a charge's images are corrected for in a model of layered dielectrics. Each charge has the lowest form that a search found near that site with the charge kept at the defect. Where a level lies outside the stack's gap, one of its charges is only metastable, and may lie several eV over a form that gives its carrier to the bands. A layer's band edges are calculated apart, in the same functional on a k-mesh, and lined up by the potential at its inner atoms. They are the bulk material's, and lack a thin layer's confinement, though a monolayer's are those of the lone sheet. A crystal's have r²SCAN's shift from spin–orbit coupling, which nothing else has, and a glass's lie in the tails of its bands. Against 10 measured levels of dangling bonds at Si and SiC under SiO₂, HSE06 was 0.58 eV off on average (28% of the gap). That failed our check, as it did no better between like cases than predicting no change. On Si its +1/0 levels were on average 0.31 eV too low (28%), and its 0/−1 levels 0.13 eV too high (12%). On SiC those of a C adatom over a second-layer C, which may not be the measured centre, were 2.01 eV too high (62%). Against 46 measured levels of main-group defects in bulk crystals, placed in the middle of such stacks' channels, HSE06 gave a value for 43, and was 0.13 eV off on average (7% of the gap). That missed our marks, but beat predicting no change between like cases. Against 24 measured levels of transition metals placed likewise, HSE06 was 0.18 eV off on average (13% of the gap). That passed our check. Against 9 measured levels in insulators, which are less surely assigned, HSE06 gave a value for 7, and was 0.54 eV off on average (8% of the insulator's calculated gap), mostly too low. That missed our marks, but beat predicting no change between like cases. Against 36 measured valence offsets at insulators, HSE06 was 0.73 eV off on average (36% of their size), mostly too low. That missed our marks, but beat predicting no change between like cases. HSE06's isotropic hyperfine couplings were a median of 22% from 9 measured ones. That missed our marks, but beat predicting no change between like cases."], "members": [{"member": "4.2 Å into the amorphous Al₂O₃ from interface 2, orthorhombic Hf₀.₅Zr₀.₅O₂(100) over amorphous Al₂O₃ (started beside O226)", "HSE06": 4.92, "HISS": 5.52, "r²SCAN": 4.12}, {"member": "2.3 Å into the amorphous Al₂O₃ from interface 2, orthorhombic Hf₀.₅Zr₀.₅O₂(100) over amorphous Al₂O₃ (started beside O148)", "HSE06": 4.53, "HISS": 5.19, "r²SCAN": 3.67}, {"member": "1.6 Å into the amorphous Al₂O₃ from interface 2, orthorhombic Hf₀.₅Zr₀.₅O₂(100) over amorphous Al₂O₃ (started beside O259)", "HSE06": 4.6, "HISS": 5.28, "r²SCAN": 3.74}, {"member": "1.6 Å into the amorphous Al₂O₃ from interface 2, orthorhombic Hf₀.₅Zr₀.₅O₂(100) over amorphous Al₂O₃ (started beside O142)", "note": "In HSE06's charge 0 the H is no atom or hydride, but still a proton on an anion, and each electron beyond charge +1 lies on the stack's own atoms beside it.", "HSE06": 4.61, "HISS": 5.29, "r²SCAN": 3.75}, {"member": "1.6 Å into the amorphous Al₂O₃ from interface 2, orthorhombic Hf₀.₅Zr₀.₅O₂(100) over amorphous Al₂O₃ (started beside O246)", "note": "In HSE06's charge 0 the H is no atom or hydride, but still a proton on an anion, and each electron beyond charge +1 lies on the stack's own atoms beside it.", "HSE06": 4.61, "HISS": 5.29, "r²SCAN": 3.75}, {"member": "0.3 Å into the orthorhombic Hf₀.₅Zr₀.₅O₂ from interface 2, orthorhombic Hf₀.₅Zr₀.₅O₂(100) over amorphous Al₂O₃ (started beside O121)", "note": "In HSE06's charge 0 the H is no atom or hydride, but still a proton on an anion, and each electron beyond charge +1 lies on the stack's own atoms beside it.", "HSE06": 4.73, "HISS": 5.39, "r²SCAN": 3.84}, {"member": "6.2 Å into the orthorhombic Hf₀.₅Zr₀.₅O₂ from interface 1, orthorhombic Hf₀.₅Zr₀.₅O₂(100) under amorphous Al₂O₃ (started beside O59)", "note": "In HSE06's charge 0 the H is no atom or hydride, but still a proton on an anion, and each electron beyond charge +1 lies on the stack's own atoms beside it.", "HSE06": 5.13, "HISS": 5.83, "r²SCAN": 4.34}], "agreement": {"margin": 0.05, "all methods": {"on_each_member's_sign": {"agree": 7, "disagree": 0}, "on_each_pair's_order": {"agree": 18, "disagree": 0, "too_close_to_tell": 3}}, "HISS against HSE06": {"on_each_member's_sign": {"agree": 7, "disagree": 0}, "on_each_pair's_order": {"agree": 18, "disagree": 0, "too_close_to_tell": 3}, "mean_difference": 0.666, "mean_absolute_difference_as_percent_of_the_mean_size": 14.1, "mean_absolute_difference_in_changes_between_members_as_percent_of_their_mean_size": 14.1}, "r²SCAN against HSE06": {"on_each_member's_sign": {"agree": 7, "disagree": 0}, "on_each_pair's_order": {"agree": 18, "disagree": 0, "too_close_to_tell": 3}, "mean_difference": -0.846, "mean_absolute_difference_as_percent_of_the_mean_size": 17.9, "mean_absolute_difference_in_changes_between_members_as_percent_of_their_mean_size": 16.4}}}]}